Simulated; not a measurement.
{"formula": "WSe2", "space_group": "R3m", "property": "large polarons", "method": {"name": "r²SCAN+rVV10, by Fröhlich's model and Feynman's solution of it, from the band masses, the Born charges and the vibrations at Γ, with the response to a field in r²SCAN", "program": "dft", "known_error": "In our tests on six simple semiconductors and halides, the electrons' coupling lay within 20% of the value that follows from measurements in five (listed by Devreese, arXiv:cond-mat/0004497) and was half of it in CuCl (whose measured phonon we took from memory), and holes, edges of d or f bands and compounds of Pb, Bi or Po weren't tested."}, "notes": ["Spin–orbit coupling is left out. Where an edge is made of the levels of W or Se, other than s levels, it can change that carrier's mass severalfold, and the other values change with the mass.", "Masses are in electron masses, at the polar phonons' energy from each band edge, and α is the Fröhlich coupling. The model leaves out short-range forces, which can trap a carrier whatever its α.", "Here k is in the reciprocal vectors of the cell that is given.", "The remaining notes are on the crystal's structure and ground state.", "The gap in r²SCAN+rVV10 is typically 20 to 30% too narrow, by our tests.", "With spin–orbit coupling a gap in r²SCAN+rVV10 is usually too narrow, so it needn't be nearer the real one than the gap without."], "caution": "Some of these results are doubtful; see the notes after them.", "values": {"electron_frohlich_coupling": 0.013, "electron_polaron_binding_meV": 0.42, "electron_polaron_mass_m_e": 0.53, "hole_frohlich_coupling": 0.017, "hole_polaron_binding_meV": 0.53, "hole_polaron_mass_m_e": 0.84, "mean_longitudinal_polar_phonon_meV": 32}, "structure": {"cell": {"a": 3.302, "c": 19.741}, "sites": [["W", "3a", 0, 0, 0], ["Se", "3a", 0, 0, 0.2491], ["Se", "3a", 0, 0, 0.4177]], "relaxed_in": "r²SCAN+rVV10", "starting_structure": "a calculated one from the Alexandria database"}, "ground_state": {"method": "r²SCAN+rVV10", "program": "dft", "energy_above_hull_meV_per_atom": 0, "magnetic_order": "none"}, "notes_on_the_results": {"notes": ["ε∞ is 11.69 and ε₀ is 11.8, and 1/ε∞ − 1/ε₀, as a mean over directions, is 0.000880. The longitudinal polar modes that screen most lie between 31 and 38 meV.", "Electrons, at a point near k = (0.18, 0.18, 0): the conductivity mass is 0.53, and α uses ⟨√m⟩² = 0.53. Summed over the polar modes, α is 0.01, and with a mean phonon of 32 meV the length √(ħ/2mω) is 15.0 Å. The polaron is bound by 0.42 meV, and its mass is 0.53.", "Holes, at the zone-boundary point k = (0, 0, 1.5): the conductivity mass is 0.83, and α uses ⟨√m⟩² = 0.84. Summed over the polar modes, α is 0.02, and with a mean phonon of 32 meV the length √(ħ/2mω) is 11.9 Å. The polaron is bound by 0.53 meV, and its mass is 0.84.", "With so narrow a calculated gap, ε∞ and a light band's mass can be far off, and the polarons' values with them."]}, "run_times": {"this_property": ["r²SCAN+rVV10 finite-difference Γ-point phonons with their ground state (3 atoms, 256 k-points): 26 s on 4 vCPUs (AMD EPYC).", "r²SCAN DFPT permittivity and Born charges with their ground state (3 atoms, 256 k-points, further k-points of its own for the field's response): 20 s on 4 vCPUs (AMD EPYC).", "r²SCAN+rVV10 single point with band energies, 2 runs (3 atoms, 196 k-points): 6 s (bands at 56 k-points) and 9 s (bands at 197 k-points) on 4 vCPUs (AMD EPYC).", "Together these used 4.1 vCPU-minutes."]}}